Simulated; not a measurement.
{"material": "amorphous SiO₂/largely crystalline HfO₂ with an oxide layer of 75% Ba and 25% V", "family": "dipole layers between amorphous silica and largely crystalline hafnia", "design": {"dopant": "V", "codopant": "Ba", "share": 75}, "added_cations_1e14_per_cm2": {"Ba": 5.44, "V": 1.81}, "method": "Learned potentials made this structure. NEP89 quenched the two films, and PET-MAD relaxed them, and then, with every mass set to 25 u, melted the middle of the stack at 5000 K, held it at 3200 K for 4.5 ps, cooled it to 1400 K in 9 ps and then to 100 K, and relaxed it. r²SCAN at 500 eV (PAW, Γ point, dipole correction) then relaxed it for up to 12 steps, towards 0.12 eV/Å. Atoms tagged 0 stayed where the potentials put them, and those tagged 2 moved as one body. The undoped stacks' and crystalline oxides' values were calculated beforehand in the DFT code, with the same PAW files. A threshold shift is the vacuum step of a blank, which is the same stack with a layer of HfO₂, less this stack's.", "check_against_measurements": "This method missed its check: for six elements, differences between mean shifts were 0.32 V off, where 0.25 was allowed and predicting no change gives 0.44. That supports a large change's direction, and not its size. The other quantities are unchecked. No measured shift was compared for Ba. No measured shift was compared for V.", "limits": "There is no silicon channel, gate metal or fixed charge, and the layer was put at the interface by hand. The potentials have no explicit long-range electrostatics. PET-MAD's energies favour large dipoles more than r²SCAN's do, so it probably exaggerates differences between layers. The slab's free faces can set its gap. The melt's height is fixed by an assumed volume for each oxide, which the added thickness mostly repeats.", "note": "This is one small glass. Its step scatters from glass to glass by 0.6 to 1.2 V, depending on the layer, so only the mean of many is a prediction. A state's shares are as the DFT code divides it among the atoms, and another division would give other shares.", "zero_of_the_shifts": "The blank only adds HfO₂ to HfO₂, which should shift nothing, yet its vacuum step lies 0.26 ± 0.05 V from that of the stack with no layer, for an unknown cause. So the zero of these shifts is unsure by about that much, and those from the blank were mostly more negative than the measured ones.", "threshold_shift_of_all_cells_V": {"mean": -1.229, "standard_error": 0.091, "cells": 128, "mean_from_the_stack_with_no_layer": -0.965}, "r2SCAN": {"vacuum_step_hafnia_less_silica_eV": -0.876, "slab_gap_eV": 2.319, "highest_filled_state_shares": {"O": 0.95, "Si": 0.02, "Hf": 0.01, "V": 0.0, "Ba": 0.01}, "lowest_empty_state_shares": {"O": 0.29, "Si": 0.01, "Hf": 0.01, "V": 0.69, "Ba": 0.01}, "threshold_shift_V": -0.269, "largest_force_left_eV_per_angstrom": 0.757, "dopants": {"Ba": {"effective_coordination_number": 4.66, "oxygen_bond_angstrom": 2.676, "share_of_its_oxygens_on_Si": 0.64, "share_of_its_oxygens_on_Hf": 0.36}, "V": {"effective_coordination_number": 3.82, "oxygen_bond_angstrom": 1.716, "share_of_its_oxygens_on_Si": 0.25, "share_of_its_oxygens_on_Hf": 0.38}}, "Si_O_Si_bridges": 41, "oxygens_on_one_Si": 14, "O_O_bonds": 0}, "structure_from_the_learned_potentials": {"cell_angstrom": [10.5, 10.5, 30.0], "elements": "O O O O O O O O O Si O O Si Si O Si Si Si O O O O O O O Si O O O O O Si O O O O O O O O O O Si Si Si O Si O O O Si O O O Si Si O O Si Si Si O Si O Si Si O O Si O Si Si O Hf O O Hf Hf Hf O O Hf Hf O O O O Hf O O O O Hf Hf Hf Hf Hf O O O O Hf Hf O O O Hf O Hf O O O Hf Hf O O Hf O O Hf O Hf O O O Hf Hf O O O O O O Hf O O O O O O O O O O O O V O O Ba O O Ba O Ba O Ba V O O Ba Ba O", "tags": "0110111011010100010100100010011100100001110011011111110100010000010011112111221212211112112211111122211222221222112122222212122111112212221211111111111111111111111", "positions_angstrom": [[2.528, 2.356, 7.955], [2.754, 8.604, 11.251], [9.525, 10.374, 10.96], [9.384, 2.866, 5.682], [2.452, 3.384, 12.176], [7.025, 6.303, 18.698], [8.237, 10.014, 15.117], [5.701, 1.542, 8.34], [3.635, 1.952, 10.222], [2.461, 8.71, 9.602], [9.777, 0.232, 5.952], [10.49, 6.189, 12.243], [1.121, 2.605, 8.729], [7.128, 9.813, 14.007], [4.651, 5.591, 5.412], [5.046, 5.304, 8.567], [5.757, 1.38, 6.727], [10.119, 9.382, 9.882], [10.267, 6.33, 7.768], [6.945, 0.716, 13.119], [6.161, 8.542, 8.07], [0.676, 4.146, 8.572], [2.654, 1.942, 15.011], [8.3, 8.687, 6.4], [2.06, 7.514, 8.553], [2.782, 2.344, 6.336], [2.115, 0.657, 12.031], [6.246, 7.569, 5.627], [6.214, 5.723, 7.535], [9.896, 7.814, 10.225], [1.218, 9.72, 9.558], [9.445, 6.501, 11.122], [2.756, 3.814, 5.648], [6.211, 10.37, 6.253], [4.579, 0.052, 12.189], [10.495, 1.789, 7.887], [9.468, 9.701, 8.406], [2.093, 6.323, 6.243], [4.251, 1.66, 6.114], [3.958, 9.144, 9.14], [1.044, 2.166, 10.259], [2.89, 9.239, 13.734], [6.706, 8.83, 6.573], [8.045, 3.649, 6.268], [3.097, 9.876, 12.252], [6.005, 1.977, 11.059], [3.29, 5.213, 6.231], [7.384, 8.594, 13.01], [5.927, 8.705, 18.221], [4.819, 6.629, 9.465], [2.364, 2.119, 11.283], [5.389, 3.943, 9.426], [4.987, 2.383, 13.653], [7.862, 6.618, 11.527], [1.117, 7.121, 7.282], [5.543, 1.315, 12.556], [1.428, 1.684, 5.687], [7.371, 4.934, 5.44], [9.78, 4.975, 8.534], [6.098, 7.174, 17.636], [6.162, 5.963, 5.929], [6.855, 2.518, 6.292], [9.676, 9.382, 6.836], [8.59, 4.231, 7.708], [10.389, 1.69, 6.256], [5.284, 8.206, 9.36], [3.717, 4.89, 7.761], [0.492, 8.458, 6.59], [4.001, 2.756, 15.045], [9.285, 5.212, 10.032], [5.101, 2.353, 9.698], [6.628, 7.592, 11.96], [3.561, 9.06, 24.588], [1.879, 9.25, 17.654], [0.266, 5.827, 20.759], [3.961, 7.177, 15.254], [1.812, 2.659, 24.157], [1.813, 7.908, 24.155], [8.724, 9.591, 20.313], [7.064, 6.619, 24.524], [3.506, 5.332, 20.973], [3.562, 5.244, 23.057], [5.313, 7.907, 24.156], [3.293, 2.295, 20.222], [4.259, 7.578, 20.15], [9.875, 2.89, 15.789], [1.315, 5.111, 15.393], [0.066, 10.495, 23.057], [8.642, 0.794, 19.196], [1.785, 8.88, 19.654], [0.06, 3.81, 24.581], [5.311, 9.375, 22.768], [2.262, 7.048, 20.469], [5.357, 1.918, 20.555], [5.444, 9.21, 20.139], [8.483, 6.344, 20.217], [5.184, 5.499, 19.864], [6.87, 5.395, 20.993], [0.063, 6.62, 24.524], [3.564, 1.37, 24.53], [1.813, 4.124, 22.766], [2.784, 5.704, 16.801], [0.658, 4.433, 19.26], [8.815, 9.378, 22.764], [1.815, 1.397, 22.576], [8.816, 6.649, 22.57], [8.812, 2.657, 24.15], [0.063, 9.062, 24.582], [3.639, 2.361, 18.133], [7.06, 3.808, 24.577], [5.309, 1.396, 22.57], [7.064, 1.368, 24.521], [8.968, 2.32, 20.483], [1.917, 0.787, 20.335], [5.312, 6.646, 22.572], [4.836, 2.27, 16.42], [5.311, 2.658, 24.151], [8.812, 4.127, 22.762], [8.818, 1.399, 22.568], [0.062, 5.243, 23.055], [1.815, 6.646, 22.572], [7.063, 10.492, 23.055], [3.738, 10.383, 20.973], [3.563, 3.811, 24.583], [2.057, 5.977, 18.85], [7.062, 5.244, 23.055], [3.563, 10.493, 23.061], [5.26, 0.759, 18.963], [10.228, 5.08, 17.581], [2.358, 3.817, 17.76], [10.471, 0.021, 20.982], [6.858, 0.072, 20.979], [1.815, 9.372, 22.764], [8.814, 7.91, 24.152], [6.768, 7.215, 16.204], [3.562, 6.619, 24.527], [0.063, 1.369, 24.527], [5.31, 4.125, 22.761], [4.706, 6.225, 17.783], [7.063, 9.06, 24.581], [9.117, 4.243, 19.762], [5.073, 3.619, 19.146], [9.356, 8.007, 19.304], [7.103, 2.754, 20.74], [5.446, 6.788, 12.642], [3.526, 9.587, 16.407], [4.071, 8.823, 15.039], [1.804, 7.443, 16.811], [2.342, 0.756, 18.356], [0.5, 0.861, 14.728], [9.028, 5.397, 15.164], [7.222, 8.164, 20.663], [6.998, 0.824, 17.059], [5.627, 9.597, 14.714], [2.353, 5.762, 12.98], [6.137, 8.517, 10.681], [8.62, 1.88, 10.289], [10.231, 4.52, 15.918], [0.584, 2.534, 20.044], [0.309, 9.834, 16.79], [9.355, 7.736, 16.467], [6.357, 5.402, 14.527], [3.95, 4.396, 15.202]]}, "structure_after_r2SCAN": {"cell_angstrom": [10.5, 10.5, 30.0], "elements": "O O O O O O O O O Si O O Si Si O Si Si Si O O O O O O O Si O O O O O Si O O O O O O O O O O Si Si Si O Si O O O Si O O O Si Si O O Si Si Si O Si O Si Si O O Si O Si Si O Hf O O Hf Hf Hf O O Hf Hf O O O O Hf O O O O Hf Hf Hf Hf Hf O O O O Hf Hf O O O Hf O Hf O O O Hf Hf O O Hf O O Hf O Hf O O O Hf Hf O O O O O O Hf O O O O O O O O O O O O V O O Ba O O Ba O Ba O Ba V O O Ba Ba O", "tags": "0110111011010100010100100010011100100001110011011111110100010000010011112111221212211112112211111122211222221222112122222212122111112212221211111111111111111111111", "positions_angstrom": [[2.528, 2.356, 7.955], [2.787, 8.583, 11.196], [9.615, 10.559, 10.973], [9.384, 2.866, 5.682], [2.53, 3.39, 12.152], [6.96, 5.753, 18.472], [8.463, 9.839, 14.926], [5.701, 1.542, 8.34], [3.78, 1.952, 10.244], [2.45, 8.734, 9.564], [9.777, 0.232, 5.952], [10.489, 6.241, 12.245], [1.121, 2.605, 8.729], [7.296, 9.72, 13.867], [4.651, 5.591, 5.412], [5.046, 5.304, 8.567], [5.757, 1.38, 6.727], [10.101, 9.51, 9.891], [10.267, 6.33, 7.768], [7.096, 0.658, 13.032], [6.161, 8.542, 8.07], [0.676, 4.146, 8.572], [2.751, 1.613, 14.895], [8.3, 8.687, 6.4], [2.06, 7.514, 8.553], [2.782, 2.344, 6.336], [2.269, 0.643, 11.998], [6.246, 7.569, 5.627], [6.214, 5.723, 7.535], [9.838, 7.944, 10.312], [1.224, 9.755, 9.546], [9.451, 6.561, 11.103], [2.756, 3.814, 5.648], [6.211, 10.37, 6.253], [4.736, -0.056, 12.06], [10.495, 1.789, 7.887], [9.468, 9.701, 8.406], [2.093, 6.323, 6.243], [4.251, 1.66, 6.114], [3.946, 9.172, 9.096], [1.158, 2.185, 10.271], [3.047, 9.169, 13.641], [6.706, 8.83, 6.573], [8.045, 3.649, 6.268], [3.228, 9.84, 12.17], [6.174, 1.985, 11.03], [3.29, 5.213, 6.231], [7.462, 8.515, 12.85], [5.872, 8.173, 18.059], [4.775, 6.639, 9.438], [2.498, 2.118, 11.259], [5.424, 3.973, 9.445], [5.072, 2.247, 13.521], [7.843, 6.51, 11.454], [1.117, 7.121, 7.282], [5.683, 1.214, 12.428], [1.428, 1.684, 5.687], [7.371, 4.934, 5.44], [9.78, 4.975, 8.534], [6.071, 6.666, 17.429], [6.162, 5.963, 5.929], [6.855, 2.518, 6.292], [9.676, 9.382, 6.836], [8.59, 4.231, 7.708], [10.389, 1.69, 6.256], [5.255, 8.211, 9.326], [3.717, 4.89, 7.761], [0.492, 8.458, 6.59], [4.072, 2.464, 14.906], [9.37, 5.249, 10.044], [5.24, 2.363, 9.69], [6.636, 7.522, 11.856], [3.513, 8.443, 24.312], [2.005, 8.669, 17.459], [0.178, 5.21, 20.462], [4.207, 7.019, 14.92], [1.764, 2.042, 23.881], [1.764, 7.292, 23.879], [8.68, 9.029, 20.046], [7.015, 6.002, 24.248], [3.424, 4.732, 20.678], [3.513, 4.628, 22.781], [5.264, 7.291, 23.88], [3.243, 1.756, 19.991], [4.194, 6.967, 19.899], [9.916, 2.534, 14.472], [1.318, 4.744, 15.033], [0.017, 9.878, 22.78], [8.606, 0.262, 18.963], [1.764, 8.229, 19.4], [0.011, 3.193, 24.305], [5.262, 8.758, 22.492], [2.163, 6.39, 20.2], [5.307, 1.365, 20.311], [5.376, 8.586, 19.971], [8.428, 5.798, 19.992], [5.157, 4.946, 19.632], [6.842, 4.795, 20.731], [0.014, 6.004, 24.248], [3.515, 0.753, 24.254], [1.764, 3.507, 22.49], [2.786, 5.117, 16.591], [0.549, 3.8, 18.876], [8.766, 8.762, 22.488], [1.766, 0.78, 22.3], [8.767, 6.033, 22.294], [8.764, 2.041, 23.874], [0.015, 8.445, 24.305], [3.638, 1.787, 17.894], [7.011, 3.191, 24.301], [5.26, 0.779, 22.294], [7.015, 0.752, 24.245], [8.898, 1.785, 20.242], [1.866, 0.263, 20.091], [5.264, 6.03, 22.296], [4.928, 1.956, 16.238], [5.262, 2.041, 23.875], [8.763, 3.51, 22.486], [8.769, 0.782, 22.292], [0.013, 4.627, 22.779], [1.766, 6.029, 22.296], [7.014, 9.875, 22.779], [3.705, 9.801, 20.692], [3.514, 3.194, 24.307], [1.867, 5.408, 18.526], [7.013, 4.627, 22.779], [3.514, 9.876, 22.785], [5.161, 0.315, 18.657], [10.159, 4.07, 17.044], [2.324, 3.245, 17.506], [10.442, -0.589, 20.705], [6.797, -0.507, 20.689], [1.767, 8.756, 22.488], [8.765, 7.294, 23.876], [6.804, 6.786, 16.027], [3.514, 6.002, 24.251], [0.014, 0.752, 24.251], [5.261, 3.508, 22.485], [4.675, 5.715, 17.516], [7.014, 8.443, 24.305], [9.038, 3.652, 19.398], [5.031, 3.077, 18.935], [9.28, 7.443, 19.019], [7.053, 2.193, 20.538], [5.44, 6.739, 12.528], [3.675, 9.213, 16.296], [4.285, 8.641, 14.86], [1.98, 6.926, 16.483], [2.311, 0.208, 18.13], [0.723, 0.211, 14.648], [9.052, 5.097, 14.696], [7.198, 7.569, 20.463], [6.97, 0.385, 16.9], [5.834, 9.528, 14.652], [2.428, 5.813, 12.798], [6.141, 8.485, 10.628], [9.112, 2.335, 11.709], [10.238, 4.045, 15.268], [0.53, 1.972, 19.771], [0.391, 9.24, 16.672], [9.399, 7.258, 16.225], [6.303, 5.126, 14.253], [3.957, 4.102, 15.105]]}, "run_times": ["melt and quench of 2 cells with the learned potential PET-MAD, 64 runs (163 atoms): 2,195 to 5,053 s each on 4 vCPUs (AMD EPYC, Intel Xeon).", "r²SCAN relaxation, 128 runs (163 atoms): 127 to 901 s each on 16 vCPUs (AMD EPYC, Intel Xeon).", "HSE06 single point, 4 runs (163 atoms): 440 to 866 s each on 16 vCPUs (AMD EPYC, Intel Xeon)."]}